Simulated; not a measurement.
{"formula": "BaHBr", "space_group": "P4/nmm", "property": "Seebeck coefficient against doping and temperature", "of": {"carriers": "holes"}, "method": {"name": "Boltzmann equation at a constant relaxation time, on r²SCAN's bands with spin–orbit coupling and without rVV10", "program": "The DFT code and BoltzTraP2 26.3.1", "known_error": "In our only tests with gaps over 1 eV in r²SCAN, on three oxides and TiCoSb, whose gaps reach 2.2 eV, it fell short of all 14 measured coefficients, typically by a third."}, "notes": ["BoltzTraP2 interpolated the bands from 90 k-points that symmetry leaves distinct, and misses further points near the edges by about 1 meV.", "Each mass is that of one parabolic band with as many holes and the same conductivity or Seebeck coefficient.", "The values without an axis are for grains of all orientations side by side.", "While one sign of carrier conducts, the coefficient depends on how the relaxation time changes with energy, and not on its length. The second set of values has scattering in proportion to the density of states, which in doped crystals missed measurements by more, nearly always falling short, and sometimes had the wrong sign.", "The highest power factor is sought among the dopings of 10¹⁷ to 10²¹ per cm³ that give the coefficient the carriers' own sign, and leave the Fermi level within 0.5 eV of the gap.", "Doping only moves the Fermi level in the static crystal's bands, which is crude at 10²¹ per cm³. Phonon drag and polarons are left out, and whether the crystal can be so doped or so heated isn't calculated.", "The remaining notes are on the crystal's structure and ground state.", "The gap in r²SCAN+rVV10 is typically 20 to 30% too narrow, by our tests."], "values": {"net_doping_per_cm3": [1e+18, 1e+19, 1e+20, 1e+21], "seebeck_coefficient_microvolt_per_K": {"300 K": [529, 333, 154, 50], "600 K": [632, 435, 244, 101], "900 K": [699, 501, 306, 140]}, "seebeck_coefficient_with_scattering_by_density_of_states_microvolt_per_K": {"300 K": [468, 273, 101, 5], "600 K": [560, 363, 173, 28], "900 K": [619, 421, 226, 59]}, "seebeck_coefficient_by_axis_microvolt_per_K": {"a": {"300 K": [531, 335, 156, 61], "600 K": [645, 448, 259, 130], "900 K": [727, 529, 336, 175]}, "c": {"300 K": [528, 332, 153, 45], "600 K": [626, 429, 238, 84], "900 K": [683, 485, 290, 116]}}, "conductivity_over_relaxation_time_1e18_per_ohm_m_s": {"300 K": [0.025, 0.25, 2.4, 16], "600 K": [0.021, 0.21, 2.0, 15], "900 K": [0.017, 0.17, 1.6, 13]}, "conductivity_over_relaxation_time_by_axis_1e18_per_ohm_m_s": {"a": {"300 K": [0.012, 0.11, 1.1, 8.0], "600 K": [0.0099, 0.098, 0.95, 8.1], "900 K": [0.0088, 0.088, 0.87, 7.9]}, "c": {"300 K": [0.053, 0.53, 4.9, 32], "600 K": [0.043, 0.42, 4.0, 28], "900 K": [0.033, 0.33, 3.2, 24]}}, "fermi_level_below_the_valence_band_top_eV": {"300 K": [-0.1, -0.03, 0.04, 0.21], "600 K": [-0.25, -0.13, 0.0, 0.19], "900 K": [-0.44, -0.26, -0.08, 0.15]}, "conductivity_mass_in_electron_masses": {"300 K": [1.1, 1.1, 1.2, 1.8], "600 K": [1.4, 1.4, 1.4, 1.9], "900 K": [1.7, 1.7, 1.7, 2.1]}, "seebeck_mass_in_electron_masses": {"300 K": [1.3, 1.3, 1.4, 1.7], "600 K": [1.5, 1.5, 1.5, 1.8], "900 K": [1.6, 1.6, 1.7, 1.8]}, "highest_power_factor_over_relaxation_time_1e10_W_per_m_K2_s": {"300 K": 5.6, "600 K": 15, "900 K": 26}, "doping_at_that_power_factor_per_cm3": {"300 K": 1e+20, "600 K": 5e+20, "900 K": 8e+20}, "seebeck_coefficient_at_that_power_factor_microvolt_per_K": {"300 K": 136, "600 K": 130, "900 K": 151}, "gap_of_these_bands_eV": 3.47}, "structure": {"origin_choice": 2, "cell": {"a": 4.52, "c": 7.32}, "sites": [["Ba", "2c", 0.25, 0.25, 0.1943], ["H", "2a", 0.75, 0.25, 0], ["Br", "2c", 0.25, 0.25, 0.6568]], "relaxed_in": "r²SCAN+rVV10", "starting_structure": "a measured one from the Crystallography Open Database"}, "ground_state": {"method": "r²SCAN+rVV10", "program": "dft", "energy_above_hull_meV_per_atom": 0, "magnetic_order": "none"}, "notes_on_the_results": {"notes": ["The bands have a gap of 3.47 eV, against a gap of 3.49 eV without spin–orbit coupling.", "Within 0.3 eV of their top, the valence bands have maxima at Z (one valley). Valleys with a barrier of under 15 meV between them count as one."]}, "run_times": {"this_property": ["r²SCAN single point, 2 runs (6 atoms): 4 s (64 k-points) and 6 s (256 k-points) on 4 vCPUs (AMD EPYC).", "r²SCAN single point with band energies, 2 runs (6 atoms, 64 k-points): 5 s (bands at 18 k-points) and 6 s (bands at 63 k-points) on 4 vCPUs (AMD EPYC).", "r²SCAN+SOC single point with band energies, 2 runs (6 atoms, 64 k-points): 5 s (bands at 56 k-points) and 6 s (bands at 39 k-points) on 16 vCPUs (AMD EPYC).", "r²SCAN+SOC single point with band energies (6 atoms, 64 k-points, bands at 23 k-points): 11 s on 4 vCPUs (AMD EPYC).", "BoltzTraP2, band interpolation and Boltzmann transport (6 atoms, 5 bands, 90 irreducible k-points): 4 s on 4 vCPUs (AMD EPYC).", "BoltzTraP2, band interpolation and search for valleys (6 atoms, 5 bands, 90 irreducible k-points): 2 s on 4 vCPUs (AMD EPYC).", "Together these used 5.5 vCPU-minutes."]}}